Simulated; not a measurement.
{"formula": "K2ZnSn", "space_group": "Cmcm", "property": "band gap", "method": {"name": "HSE06, without phonons or spin–orbit coupling, but for the values that name the coupling", "program": "dft", "known_error": "In our tests on 27 semiconductors to which it gave under 1 eV, HSE06 missed the measured gap by 0.2 eV on average."}, "notes": ["HSE06's band edges were sought on its k-mesh, at points where the ground state's bands lie at or near their edges, and where its own levels pointed to a narrower gap. So a place that symmetry doesn't fix is usually taken from those bands, and is only rough.", "The change that spin–orbit coupling makes to the gap is from HSE06 made self-consistent with it.", "Coordinates of k are in the reciprocal axes of the conventional cell."], "values": {"band_gap_eV": 0.59, "gap_type": "indirect", "valence_top_at": "zone-boundary point k = (1, 0, 0)", "conduction_bottom_at": "near k = (0, 0.08, 0)", "least_direct_gap_eV": 0.96, "least_direct_gap_at": "near k = (1, 0.2, 0)", "band_gap_with_spin_orbit_eV": 0.6, "least_direct_gap_with_spin_orbit_eV": 0.96}, "structure": {"cell": {"a": 10.882, "b": 8.205, "c": 6.358}, "sites": [["K", "8g", 0.1693, 0.3514, 0.25], ["Zn", "4a", 0, 0, 0], ["Sn", "4c", 0, 0.7513, 0.25]], "relaxed_in": "r²SCAN", "starting_structure": "a calculated one, made by putting other elements into a structure from the Materials Project or the Crystallography Open Database and relaxing it with the learned potential PET-OMat"}, "ground_state": {"method": "r²SCAN", "program": "dft", "energy_above_hull_meV_per_atom": 0, "band_gap_eV": 0.43, "band_gap_with_spin_orbit_eV": 0.44, "magnetic_order": "none"}, "run_times": {"this_property": ["HSE06 single point with band energies, 2 runs (8 atoms): 6 s (3×3×3 k-mesh, bands at 3 k-points) and 33 s (75 k-points, bands at 6 k-points) on 16 vCPUs.", "HSE06+SOC single point with band energies (8 atoms, 3×3×3 k-mesh, bands at 3 k-points): 63 s on 16 vCPUs (Intel Xeon).", "Together these used 27 vCPU-minutes."]}}